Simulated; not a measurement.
{"formula": "TiMoNi14", "space_group": "P4/mmm", "property": "plasma frequency and Fermi velocity", "method": {"name": "r²SCAN", "program": "The DFT code and BoltzTraP2 26.3.1", "known_error": "In our tests on 28 metals, its plasma frequencies missed the measured ones by 13% in the median and were mostly too high, most of all in the magnets Fe and FeSn, at 1.7 and 2.6 times the measured."}, "notes": ["BoltzTraP2 interpolated the bands from 490 irreducible k-points. The sums over the Fermi surface are at 300 K, without spin–orbit coupling, averaged over magnetic domains. The plasma frequency is Drude's, unscreened. All electrons are taken to have one mean free path λ, which isn't calculated. Correlations that make electrons heavier are left out.", "These are the figures of the magnetic order that is given, and can change much with that order.", "The remaining notes are on the crystal's structure and ground state.", "r²SCAN can give a metal moments that are too large, or that the real one lacks, and can choose the wrong order."], "caution": "The crystal's structure or ground state is in some doubt; see the notes after the results.", "structure": {"cell": {"a": 5.003, "c": 7.04}, "sites": [["Ti", "1a", 0, 0, 0], ["Mo", "1c", 0.5, 0.5, 0], ["Ni", "1b", 0, 0, 0.5], ["Ni", "1d", 0.5, 0.5, 0.5], ["Ni", "2e", 0, 0.5, 0.5], ["Ni", "2f", 0, 0.5, 0], ["Ni", "8r", 0.25, 0.25, 0.2552]], "relaxed_in": "r²SCAN", "starting_structure": "a calculated one from the Alexandria database"}, "values": {"plasma_frequency_eV": 2.6, "rms_fermi_velocity_1e5_m_per_s": 1.82, "resistivity_times_mean_free_path_1e-16_ohm_m2": 17.4, "lowest_plasma_frequency_eV": 1.72, "highest_plasma_frequency_eV": 2.94, "resistivity_times_mean_free_path_along_best_axis_1e-16_ohm_m2": 14.2, "resistivity_times_mean_free_path_along_worst_axis_1e-16_ohm_m2": 31.3, "spin_polarisation_of_current_percent": 21}, "ground_state": {"method": "r²SCAN", "program": "dft", "energy_above_hull_meV_per_atom": 35, "magnetic_order": "ferromagnetic", "kind_of_order_is_decided_in_this_method": false}, "notes_on_the_results": {"notes": ["The plasma frequency is 2.94 eV in the ab plane and 1.72 along c, with a root mean square of 2.60.", "The resistivity times λ is 14.2 × 10⁻¹⁶ Ω m² in the ab plane and 31.3 along c, with a harmonic mean of 17.4.", "The mean plasma frequency is 2.02 eV for the majority spin and 1.64 eV for the minority spin, which add in squares. In these sums the two spins have 0.10 and 0.77 states per eV and atom, with root-mean-square velocities of 4.22 and 1.21 × 10⁵ m/s. With one relaxation time, the current's spin polarisation is 21%, in favour of the majority spin.", "The remaining notes are on the crystal's structure and ground state.", "The magnetic order is undecided, since the lowest states are too close to rank with confidence.", "The search for the ground state has two passes, and its times and messages cover both. That descent is used where it ends clearly lower. The competing phases had no such descent, so a magnetic one may have a lower state too, which would raise the crystal against it.", "The filling of the orbitals can lower the symmetry, and so split sites and k-points that would be equivalent. The space group, polarity and names of k-points here are those of the structure with any slight distortion averaged out. To within 0.01 Å, the relaxed atoms themselves have the space group Pmmm."]}, "run_times": {"this_property": ["r²SCAN single point with band energies, 5 runs (16 atoms, 1,232 k-points, spin-polarised): from 5.0 min to 5.5 min (both of those: bands at 160 k-points) on 4 vCPUs (Intel Xeon), summing to 26 min.", "r²SCAN single point with band energies, 3 runs (16 atoms, 1,232 k-points, spin-polarised): from 81 s to 2.6 min (both of those: bands at 245 k-points) on 16 vCPUs (Intel Xeon), summing to 5.7 min.", "BoltzTraP2, band interpolation and Boltzmann transport, 3 runs (16 atoms): from 8 s (24 bands, 84 irreducible k-points) to 16 s (26 bands, 490 irreducible k-points) on 4 vCPUs, summing to 35 s.", "Together these used 3.3 vCPU-hours."]}}